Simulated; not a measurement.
{"formula": "ScIr2Si4", "space_group": "Pnma", "property": "electric field gradients and quadrupole couplings", "method": {"name": "r²SCAN", "program": "dft", "known_error": "These runs use's own PAW data, which differ from the ground state's."}, "notes": ["The gradients are for atoms at rest. Vzz is the tensor's principal value of largest size. A coupling is the size of eQVzz/h, for the isotope's tabulated quadrupole moment Q (Stone, IAEA, INDC(NDS)-0833, 2021). A site's number counts its element's sites in the structure's order.", "Spin–orbit coupling is left out, which can move the gradients at and beside Ir. In our tests it moved some heavy elements' by next to nothing, and Bi's in Bi₂Se₃ by over half."], "caution": "Some of these results are doubtful; see the notes after them.", "values": {"sites": {"Sc": {"Vzz_1e21_V_per_m2": 2.57, "asymmetry": 0.13, "isotope": "45Sc", "quadrupole_coupling_size_MHz": 13.7, "highest_NQR_line_MHz": 2.92}, "Ir1": {"Vzz_1e21_V_per_m2": 5.6, "asymmetry": 0.1, "Vzz_axis": "at 59° to its shortest bond (to Si)", "isotope": "191Ir", "quadrupole_coupling_size_MHz": 110, "highest_NQR_line_MHz": 55.3}, "Ir2": {"Vzz_1e21_V_per_m2": -4.84, "asymmetry": 0.3, "Vzz_axis": "along b", "isotope": "191Ir", "quadrupole_coupling_size_MHz": 95.6, "highest_NQR_line_MHz": 48.5}, "Si1": {"Vzz_1e21_V_per_m2": -1.15, "asymmetry": 0.39}, "Si2": {"Vzz_1e21_V_per_m2": 3.78, "asymmetry": 0.5}, "Si3": {"Vzz_1e21_V_per_m2": -1.25, "asymmetry": 0.58}, "Si4": {"Vzz_1e21_V_per_m2": 3.9, "asymmetry": 0.55}}}, "structure": {"cell": {"a": 16.116, "b": 3.997, "c": 6.508}, "sites": [["Sc", "4c", 0.141, 0.25, 0.004], ["Ir", "4c", 0.2145, 0.25, 0.5377], ["Ir", "4c", 0.4669, 0.25, 0.7498], ["Si", "4c", 0.065, 0.25, 0.4632], ["Si", "4c", 0.3063, 0.25, 0.2429], ["Si", "4c", 0.3187, 0.25, 0.8231], ["Si", "4c", 0.4635, 0.25, 0.3732]], "relaxed_in": "r²SCAN", "starting_structure": "a calculated one from the Alexandria database"}, "ground_state": {"method": "r²SCAN", "program": "dft", "energy_above_hull_meV_per_atom": 37, "magnetic_order": "none"}, "notes_on_the_results": {"notes": ["At Ir1, a coarser mesh of k-points changes the gradient by 17%.", "At Ir2, a coarser mesh of k-points changes the gradient by 11%.", "By Löwdin's projections in the DFT code, Ir1's d orbitals hold 8.11 electrons, and dxy + dx²−y² − (dxz + dyz)/2 − dz² is 0.00, with z along the axis of Vzz; Ir2's d orbitals hold 8.10 electrons, and dxy + dx²−y² − (dxz + dyz)/2 − dz² is −0.01, with z along the axis of Vzz. These counts move charge from anions to cations, so they compare only between sites with like neighbours, and to about 0.03 electron. A positive imbalance makes Vzz more positive, but uneven p orbitals, which aren't counted, often outweigh it.", "The gradient at Ir1 and Ir2 is less sure than the known error says.", "At Sc, Si1, Si2, Si3 and Si4, a coarser mesh of k-points may change the gradient by up to a quarter, or by 0.04 × 10²¹ V/m² where it is small."]}, "run_times": {"this_property": ["r²SCAN single point with electric field gradients (28 atoms, 264 k-points): 84 s on 4 vCPUs (Intel Xeon).", "r²SCAN single point with electric field gradients on a coarser k-mesh as a check (28 atoms, 120 k-points): 95 s on 4 vCPUs (Intel Xeon).", "r²SCAN single point (28 atoms, 216 k-points): 50 s on 16 vCPUs (Intel Xeon).", "Together these used 25 vCPU-minutes."]}}